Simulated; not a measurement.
{"formula": "Ca3Ag2Ge3", "space_group": "Cmcm", "property": "orbital make-up of the electronic states", "method": {"name": "r²SCAN, with Löwdin's projections of the states", "program": "our DFT code", "known_error": "In our tests on 61 crystals, our DFT code and VASP agreed within 0.05 eV on a centre and 1 point on a share nine times in ten, but another choice of orbitals often changes a share by 10 to 60% of itself, and typically moves a centre by 0.1 eV, or by 0.3 for an early metal's d and 0.7 for a metal's p."}, "notes": ["Our DFT code projects the states on free atoms' orbitals, made orthogonal by Löwdin's method, and our own script averages over energy, so counts and shares are approximate.", "A shell's centre is the mean energy of the middle 80% of its filled states, over all its element's atoms, and its marks are the means around their 10% and 90% points. Its count includes its share of the bonds, so a formally empty shell has one too.", "Energies are from the Fermi level, and states are counted down to −12 eV, or −17 for Ge 4s and Ge 4p. A shell may have gaps between its marks, so its centre is a mean and needn't be a level. Weight in a distant band can pull a mark far out, and the centre too.", "Densities of states are of both spins, and are converged to about 5%, except beside narrow peaks and in dips. Those at the Fermi level are averaged over about 0.1 eV, so beside a steep edge they take in its tail.", "The rest of the states lies in shells that aren't named, such as most elements' outer s, or in no orbital, as between the atoms. Most metals' empty p shells aren't projected on, so their neighbours' counts and shares take in part of that weight.", "The empty d shell of Ca is projected on for the shares, and not for the counts.", "The d shell of Ca is wide enough to take in part of the neighbours' states, so its weight at the Fermi level can be too high."], "values": {"filled_shells": {"Ag 4d": {"electrons_per_atom": 9.8, "centre_eV": -5.1, "lower_mark_eV": -5.5, "upper_mark_eV": -4.3}, "Ge 4s": {"electrons_per_atom": 1.6, "centre_eV": -8.23, "lower_mark_eV": -10.1, "upper_mark_eV": -3.4}, "Ge 4p": {"electrons_per_atom": 3.7, "centre_eV": -2.06, "lower_mark_eV": -5.4, "upper_mark_eV": -0.4}}, "states_at_the_fermi_level_per_eV_per_atom": 0.37, "mean_states_per_eV_per_atom_in_ranges_from_the_fermi_level": {"−1.5 to 0 eV": 0.55, "−0.3 to 0 eV": 0.41, "0 to 0.3 eV": 0.31, "0 to 1.5 eV": 0.26}, "shares_at_the_fermi_level_percent": {"Ge 4p": 57, "Ca 3d": 28, "Ag 4d": 5, "Ge 4s": 1, "the rest": 8}, "states_at_the_fermi_level_per_eV_per_atom_of_its_element": {"Ca 3d": 0.28, "Ag 4d": 0.08, "Ge 4s": 0.013, "Ge 4p": 0.57}}, "structure": {"cell": {"a": 4.474, "b": 10.819, "c": 14.839}, "sites": [["Ca", "4c", 0, 0.1295, 0.25], ["Ca", "8f", 0, 0.4052, 0.1113], ["Ag", "8f", 0, 0.2981, 0.5971], ["Ge", "4c", 0, 0.8358, 0.25], ["Ge", "8f", 0, 0.1022, 0.0378]], "relaxed_in": "r²SCAN", "starting_structure": "a calculated one from the Alexandria database"}, "ground_state": {"method": "r²SCAN", "program": "our DFT code", "energy_above_hull_meV_per_atom": 34, "magnetic_order": "none"}, "notes_on_the_results": {"notes": ["Within 1.5 eV of the Fermi level the density of states, per eV and atom and averaged over about 0.1 eV, is highest (0.75) at +1.45 eV. Within 1.5 eV of the Fermi level it is lowest (0.11) at +1.10 eV."]}, "run_times": {"this_property": ["Our DFT code, r²SCAN single point with density of states, 2 runs (16 atoms, 243 k-points, 1,280-point k-mesh for the density of states): 1.9 to 2.2 min each on 16 vCPUs (Intel Xeon).", "Of these, the runs added for the analysis of the shells (methods run: r²SCAN) used 31 vCPU-minutes.", "Of these, the runs added for the analysis of the Fermi level (methods run: r²SCAN) used 35 vCPU-minutes.", "A calculation may also rest on runs that weren't added for it."]}}